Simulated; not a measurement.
{"material": "amorphous C₅₅Si₄₅ at 2.660 g/cm³", "family": "covalent amorphous films", "design": {"base": "Si", "second": "C", "second_percent": 55, "third": null, "third_percent": 0, "fourth": null, "fourth_percent": 0, "packing": 101}, "nominal_atomic_percent": {"C": 55.0, "Si": 45.0}, "method": "One cell of this glass, which learned potentials quenched from the melt and DFT then relaxed. One cell's values scatter about the glass's. Springs hindered gas molecules from forming while it was hot, and where there is Si they also hinder any O from bonding to C or H. The density is an input. So fast a quench leaves far more dangling bonds than a real film has, and the composition may really crystallise or unmix. VASP then calculated the cells in r²SCAN+rVV10 at one k-point, without spin. A cell counts as relaxed if no force is over 0.15 eV/Å. A learned potential proposes how the ions follow a strain or a field, and directions in which it slides are pinned. That can leave one cell's modulus a fifth too high. The moduli are Voigt's averages, an upper bound. Neighbours are counted within 0.4 Å of the sum of their covalent radii but not across four-membered rings, and their means are over the atoms other than hydrogen. The mean bond length averages each kind of bond's median, and leaves out bonds to hydrogen. The formation energy is from the elements' crystals and molecules, whose runs had their own cutoff and k-meshes, with no correction. The electrons' responses are plain r²SCAN's. The spectrum is of independent electrons on a finer mesh, with the empty bands raised by HSE06's shift. The index is at 633 nm, from ε∞ in a finite field, with that spectrum's dispersion. A defect's absorption can pull a cell's index below √ε∞.", "check_against_measurements": {"summary": "Against measurements on deposited films, at their measured densities, this method's mean error, and its root-mean-square error in a change, were: Young's modulus 15% high and 31% (9 cases, and 4 with no value); index 31% high and 76% (10 cases, and 7 with no value); dielectric constant κ 4% low and 23% (13 cases, and 1 with no value). Over amorphous materials of all sorts, they were 1% high and 2% for 50 bond lengths, and 1% high and 13% for 53 coordination numbers. The index did no better than predicting no change. No formation energy or thermal conductivity was compared.", "properties": {"Young's modulus": {"bar": "missed, with an error in a change of 31%, against a bar of 22% and 143% for predicting no change", "least_change_taken_as_resolved": "37%"}, "dielectric constant κ": {"bar": "missed, with an error in a change of 23%, against a bar of 15% and 40% for predicting no change", "least_change_taken_as_resolved": "27%"}, "mean bond length": {"bar": "missed, with an error in a change of 2.7% among films, against a bar of 2% and 22% for predicting no change", "least_change_taken_as_resolved": "4%"}, "mean coordination number": {"bar": "missed, with an error in a change of 13% (15% among films), against a bar of 10% and 69% for predicting no change", "least_change_taken_as_resolved": "17%"}}, "failed": {"refractive index": "an error in a change of 76%, against a bar of 3.5% and 18% for predicting no change"}}, "atoms_in_the_cell": {"C": 55, "Si": 45}, "density_g_per_cm3": 2.66, "youngs_modulus_gpa": 259.364, "mean_coordination": 3.88, "mean_bond_length_angstrom": 1.912, "formation_energy_ev_per_atom": 0.298, "pressure_gpa": -13.555, "bulk_modulus_gpa": 122.978, "shear_modulus_gpa": 112.914, "failures": [], "structure_from_the_learned_potential": {"cubic_cell_side_angstrom": 10.631, "positions_angstrom": {"C": [[10.584, 2.738, 5.476], [3.979, 7.518, 3.775], [0.124, 6.082, 7.978], [7.435, 1.46, 6.009], [9.565, 10.049, 5.206], [3.498, 1.461, 1.293], [5.414, 3.816, 6.104], [7.453, 1.669, 7.538], [3.689, 3.43, 3.057], [0.036, 8.591, 8.792], [8.016, 8.567, 0.173], [4.29, 1.323, 6.542], [0.746, 3.276, 6.644], [6.724, 5.784, 3.715], [7.594, 0.931, 10.098], [9.066, 6.968, 5.55], [3.713, 4.761, 3.223], [2.014, 0.516, 4.349], [0.41, 8.187, 1.307], [8.011, 4.417, 6.531], [0.37, 1.568, 0.072], [5.776, 3.401, 9.202], [5.296, 6.616, 1.098], [1.541, 6.214, 10.146], [2.915, 5.125, 8.277], [5.846, 4.812, 9.555], [6.655, 3.049, 1.621], [0.677, 2.401, 2.296], [3.568, 8.943, 6.601], [4.874, 0.216, 9.1], [5.697, 9.81, 1.314], [1.075, 8.108, 4.756], [8.02, 6.686, 8.54], [8.606, 3.331, 3.565], [0.33, 5.685, 9.431], [6.495, 8.977, 4.672], [5.76, 1.251, 3.587], [0.034, 1.294, 9.269], [8.693, 5.567, 0.958], [2.571, 5.882, 5.861], [2.682, 2.381, 8.991], [8.6, 3.575, 9.743], [0.596, 5.397, 3.319], [8.659, 0.371, 2.235], [5.606, 6.606, 6.489], [5.208, 7.879, 9.277], [2.869, 5.789, 9.474], [8.978, 7.85, 3.065], [3.735, 8.875, 3.435], [0.484, 9.521, 2.224], [0.472, 7.687, 7.577], [1.348, 0.393, 7.026], [2.514, 9.513, 9.772], [0.613, 2.948, 0.773], [7.441, 9.337, 7.702]], "Si": [[1.23, 8.178, 10.231], [10.527, 3.542, 3.606], [4.631, 6.202, 10.06], [8.85, 1.839, 8.967], [6.537, 5.192, 5.535], [1.867, 9.419, 3.58], [5.44, 9.934, 3.253], [8.992, 5.905, 7.121], [6.04, 8.155, 0.398], [8.642, 2.971, 5.436], [6.464, 7.571, 7.919], [2.972, 0.168, 6.087], [8.699, 8.403, 9.013], [6.701, 0.261, 8.6], [0.384, 0.781, 5.454], [7.72, 5.313, 9.851], [10.025, 4.413, 10.616], [4.274, 1.856, 8.345], [1.256, 2.081, 7.927], [7.586, 10.311, 0.807], [7.647, 7.409, 4.247], [7.589, 1.858, 2.831], [7.72, 10.13, 5.87], [5.047, 6.142, 2.83], [1.449, 4.908, 7.087], [9.129, 7.459, 1.274], [2.1, 7.685, 6.319], [4.932, 8.069, 5.48], [4.973, 2.364, 2.246], [10.307, 6.852, 4.064], [2.406, 1.881, 2.956], [2.28, 2.279, 0.068], [1.367, 6.472, 1.666], [7.66, 4.592, 2.448], [10.525, 0.689, 1.637], [4.172, 5.24, 6.764], [10.244, 8.408, 5.931], [2.467, 5.966, 3.958], [9.477, 9.623, 3.314], [6.705, 3.408, 7.527], [4.162, 10.597, 0.253], [5.569, 1.931, 5.436], [3.99, 9.204, 8.577], [0.921, 10.288, 8.689], [7.046, 2.7, 10.47]]}}, "structure_relaxed_by_dft": {"cubic_cell_side_angstrom": 10.631, "positions_angstrom": {"C": [[10.609, 2.713, 5.457], [4.016, 7.523, 3.802], [0.097, 6.109, 8.018], [7.428, 1.473, 6.015], [9.569, 10.05, 5.226], [3.502, 1.439, 1.298], [5.417, 3.846, 6.115], [7.442, 1.669, 7.538], [3.691, 3.417, 3.061], [0.021, 8.591, 8.792], [8.0, 8.578, 0.167], [4.26, 1.379, 6.53], [0.762, 3.258, 6.616], [6.731, 5.795, 3.708], [7.581, 0.923, 10.098], [9.062, 6.972, 5.556], [3.705, 4.767, 3.204], [2.024, 0.493, 4.357], [0.372, 8.195, 1.291], [8.026, 4.42, 6.524], [0.379, 1.546, 0.062], [5.756, 3.389, 9.216], [5.288, 6.607, 1.082], [1.528, 6.248, 10.149], [2.935, 5.144, 8.274], [5.829, 4.797, 9.537], [6.652, 3.067, 1.617], [0.678, 2.365, 2.316], [3.575, 8.937, 6.602], [4.853, 0.218, 9.089], [5.689, 9.806, 1.324], [1.087, 8.096, 4.754], [8.005, 6.686, 8.551], [8.605, 3.325, 3.555], [0.357, 5.676, 9.409], [6.516, 8.991, 4.686], [5.789, 1.268, 3.587], [0.015, 1.286, 9.244], [8.711, 5.585, 0.938], [2.592, 5.873, 5.842], [2.671, 2.377, 9.013], [8.594, 3.563, 9.744], [0.592, 5.38, 3.34], [8.655, 0.375, 2.243], [5.613, 6.61, 6.481], [5.2, 7.894, 9.272], [2.86, 5.81, 9.471], [8.979, 7.857, 3.068], [3.735, 8.85, 3.444], [0.482, 9.532, 2.217], [0.481, 7.66, 7.578], [1.364, 0.378, 7.038], [2.509, 9.519, 9.782], [0.597, 2.945, 0.798], [7.428, 9.338, 7.695]], "Si": [[1.216, 8.203, 10.237], [10.524, 3.53, 3.595], [4.615, 6.242, 10.035], [8.839, 1.819, 8.973], [6.556, 5.206, 5.528], [1.841, 9.402, 3.556], [5.479, 9.96, 3.267], [8.983, 5.911, 7.125], [6.052, 8.161, 0.387], [8.638, 2.972, 5.421], [6.46, 7.579, 7.922], [2.969, 0.155, 6.085], [8.686, 8.42, 9.008], [6.682, 0.261, 8.603], [0.399, 0.752, 5.457], [7.731, 5.311, 9.863], [10.02, 4.374, 0.013], [4.281, 1.892, 8.353], [1.246, 2.052, 7.938], [7.584, 10.31, 0.822], [7.657, 7.415, 4.255], [7.58, 1.864, 2.828], [7.72, 10.131, 5.87], [5.053, 6.096, 2.821], [1.52, 4.879, 7.037], [9.124, 7.492, 1.269], [2.106, 7.679, 6.318], [4.974, 8.097, 5.49], [4.973, 2.365, 2.244], [10.308, 6.847, 4.066], [2.42, 1.871, 2.974], [2.24, 2.223, 0.1], [1.375, 6.5, 1.696], [7.662, 4.589, 2.448], [10.528, 0.683, 1.643], [4.19, 5.258, 6.76], [10.242, 8.404, 5.926], [2.451, 5.959, 3.927], [9.474, 9.625, 3.323], [6.712, 3.429, 7.502], [4.145, 10.576, 0.264], [5.567, 1.968, 5.419], [3.973, 9.209, 8.568], [0.924, 10.275, 8.696], [7.054, 2.697, 10.484]]}}, "run_times": ["melt and quenches on learned NEPs in LAMMPS, and an anneal on PET-MAD-S 1.6, 6 runs (100 atoms): 4,954 to 5,126 s each on 4 vCPUs (AMD EPYC).", "r²SCAN+rVV10 relaxation in VASP, 5 runs (100 atoms): 253 to 1,039 s each on 16 vCPUs (AMD EPYC, Intel Xeon).", "r²SCAN response to a field in VASP, 3 runs (100 atoms): 652 to 1,876 s each on 16 vCPUs (AMD EPYC, Intel Xeon).", "r²SCAN+rVV10 force constants in VASP, 3 runs (100 atoms): 377 to 487 s each on 16 vCPUs (AMD EPYC, Intel Xeon).", "r²SCAN+rVV10 elastic constants in VASP, 5 runs (100 atoms): 421 to 759 s each on 16 vCPUs (AMD EPYC, Intel Xeon).", "HSE06 levels in VASP, 4 runs (100 atoms): 78 to 655 s each on 16 vCPUs (AMD EPYC, Intel Xeon).", "r²SCAN optical spectrum in VASP, 4 runs (100 atoms): 250 to 779 s each on 16 vCPUs (AMD EPYC, Intel Xeon).", "r²SCAN response to a field in VASP, with no result: 142 s on 16 vCPUs (AMD EPYC)."]}